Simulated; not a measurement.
{"formula": "K4AmF10", "space_group": "C2/m", "property": "effective masses", "method": {"name": "r²SCAN without spin–orbit coupling or phonons, as the bare bands' conductivity masses, averaged over each edge's carriers at 300 K", "program": "The DFT code and BoltzTraP2 26.3.1"}, "notes": ["A carrier's mass is the harmonic mean over directions.", "The distance to the next band is the least at one k-point, among the states within 0.1 eV of the edge.", "The masses are averaged over magnetic domains.", "The moments are held in their order, which a real crystal may have lost at 300 K. Another order, even of nearly the same energy, can halve or double a heavy mass.", "Values are capped at 50 mₑ. A heavier mass is only rough, and the interpolation's noise can make it far too light.", "In reality an actinide's 5f bands are much changed by spin–orbit coupling and by correlation, which are left out, so the figures for any edge that is made of them are only a rough guide.", "The remaining notes are on the crystal's structure and ground state.", "Nearly all the compounds of Am from which the hull is built are copies of like elements' compounds, so a missing competing phase is likelier than usual.", "A partly filled 5f shell has several states in r²SCAN, and a calculation can end in one that is up to 0.1 eV per atom above the lowest, with another gap and another ranking of the magnetic orders. An order of the 5f electrons can distort a crystal far more here than it really does: in our tests it strained a cubic one by 3.5%. In our tests against measurement, r²SCAN bound trivalent americium too weakly, by about 0.8 eV for each Am atom, and tetravalent by 0.4. So it can make americium divalent where it really isn't.", "r²SCAN puts the filled 5f levels of americium too high and the empty ones too low, so the real gap may be much wider than r²SCAN's, as it was by 1.5 to 2 eV in our tests of three dioxides.", "r²SCAN can choose the wrong magnetic order, or give one to a crystal that really has none."], "caution": "Some of these results are doubtful; see the notes after them.", "structure": {"cell": {"a": 13.258, "b": 5.738, "c": 9.395, "beta": 133.26}, "sites": [["K", "4i", 0.2187, 0, 0.8301], ["K", "4i", 0.3923, 0, 0.5915], ["Am", "2a", 0, 0, 0], ["F", "4h", 0, 0.1746, 0.5], ["F", "8j", 0.0796, 0.2173, 0.9058], ["F", "8j", 0.1667, 0.2149, 0.2495]], "relaxed_in": "r²SCAN", "starting_structure": "a guess, made by putting other elements into another crystal's structure, with its cell estimated from like compounds, by learned potentials and a fit to DFT's volumes"}, "values": {"electron_mass_mₑ": "over 50", "electron_masses_by_direction_mₑ": {"at 4° from a": "over 50", "along b": "over 50", "at 4° from the normal to the ab plane": "over 50"}, "electron_density_of_states_mass_mₑ": 27, "effective_density_of_conduction_states_at_300_K_per_cm3": 3.5e+21, "distance_to_the_next_conduction_band_of_its_spin_eV": 0.0, "hole_mass_mₑ": "over 50", "hole_masses_by_direction_mₑ": {"at 2° from the normal to the ab plane": 22, "along b": "over 50", "at 2° from a": "over 50"}, "hole_density_of_states_mass_mₑ": 18, "effective_density_of_valence_states_at_300_K_per_cm3": 1.8e+21, "distance_to_the_next_valence_band_of_its_spin_eV": 0.52}, "ground_state": {"method": "r²SCAN", "program": "dft", "energy_above_hull_meV_per_atom": 18, "magnetic_order": "antiferromagnetic", "kind_of_order_is_decided_in_this_method": false}, "notes_on_the_results": {"notes": ["Electrons: 110 mₑ at 4° from a, 630 along b and 1200 at 4° from the normal to the ab plane, with a harmonic mean of 270. Their density-of-states mass, with all bands and valleys, is 26.7 mₑ. At the edge's own wavevector, the next band of its spin lies 0.03 eV higher. Among the states within 0.1 eV of the edge, that vertical distance falls to zero.", "Holes: 22.0 mₑ at 2° from the normal to the ab plane, 120 along b and 1000 at 2° from a, with a harmonic mean of 55. Their density-of-states mass, with all bands and valleys, is 17.6 mₑ. At the edge's own wavevector, the next band of its spin lies 0.57 eV lower. Among the states within 0.1 eV of the edge, that vertical distance falls to about 0.52 eV.", "The gap of these bands, 1.06 eV, is well under HSE06's, 2.58, so their edges may be other states than the real ones, or have other shapes.", "The magnetic cell is twice as large as the crystal's primitive cell. That folds the bands, so the next band can be the same one, brought from another wavevector.", "The remaining notes are on the crystal's structure and ground state.", "The crystal's relaxation began in space group I4/m with 15 atoms in the primitive cell, and didn't keep that symmetry.", "The ground state's moments on americium are the spins alone, without the orbital moments that spin–orbit coupling brings. The real moments on americium, and their order, may be quite different, or they may vanish.", "The magnetic order is undecided, since the lowest states are too close to rank with confidence."], "on_the_method": {"known_error": "We have no test on magnets or on bands as narrow as its electrons' and holes', whose masses depend strongly on the functional, and whose real carriers often hop as small polarons."}}, "run_times": {"this_property": ["r²SCAN single point with band energies, 4 runs (30 atoms, 96 k-points, spin-polarised): from 12 min (bands at 61 k-points) to 18 min (bands at 40 k-points) on 32 vCPUs (Intel Xeon), summing to 58 min.", "BoltzTraP2, band interpolation and Boltzmann transport (30 atoms, 8 bands, 61 irreducible k-points): 4 s on 4 vCPUs (AMD EPYC).", "Together these used 31 vCPU-hours."]}}